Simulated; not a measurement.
{"property": "XPS core-level shifts at a defect", "host": "α-quartz SiO₂", "formula": "SiO2", "space_group": "P3_221", "defect": "Ge on a site of Si next to an interstitial K", "symbol": "Ge_Si–K_i(+1)", "charge": 1, "series": ["Core-level shifts of Ge in α-quartz SiO₂", "Core-level shifts of K in α-quartz SiO₂", "Core-level shifts of the host's atoms around a guest on a site of Si next to an interstitial K in α-quartz SiO₂"], "method": "Every value is calculated by DFT, and not measured, in the plane-wave PAW program VASP 6.6.1. The cell has 144 sites, on a lattice from r²SCAN in our DFT code, with one mean-value k-point, a cutoff of 410 eV, a finer grid for the density than usual and the PAW files Ge_d_GW, K_sv, O and Si_GW. The start is the lowest state of this charge in an earlier search of many sites, shapes and spins, in r²SCAN and HSE06. Its relaxation is in the meta-GGA r²SCAN, as a closed shell. That state's bonds, charges and core levels are used to choose at most three atoms, within 5.5 Å of the defect. On that structure, r²SCAN, the screened hybrid HSE06 and the GGA PBEsol give each one's binding energy as the difference of two total energies (ΔSCF), without and with a whole core hole. Its electron leaves the cell, the valence electrons relax, and the atoms and the other core electrons are held. The hole has no spin, and there is no spin–orbit coupling. Such an energy holds a constant of the PAW file, so only its shift is given, from a reference in the same supercell. Our own code aligns each cell with the perfect one by its far atoms' core levels, and takes out the potential of a charged defect's images, as Kumagai and Oba's point charges (Phys. Rev. B 89, 195205) in the crystal's calculated static permittivity. Bader charges are from critic2, with the smooth valence density summed in the whole density's basins, so they can differ from all-electron ones. The warm-ups start from neutral atoms' density, which in a charged cell draws a harmless warning from VASP's mixer (BRMIX).", "definitions": "A positive shift is to a higher binding energy. It's that between two peaks of one sample, with one Fermi level, in the limit of few defects. A defect that moves the Fermi level also moves all the peaks together, which isn't counted. A charged defect's own potential is counted, with no screening by free carriers or by a nearby defect of the other sign. The initial-state part is from the Kohn–Sham core level in the ground state, and the screening part is the rest, which is negative where the electrons screen the hole better than at the reference. The final state is the one that an SCF with a closed shell reached, and there are no satellites, widths or intensities. Few atoms lie beside a dilute defect, so a shift doesn't show that its peak could be seen. A small v is a vacancy.", "lab_check": "This method missed its lab check, whose mark was a mean miss of 25%. On 36 shifts of a host's atom with one or two known bonds changed, r²SCAN's mean miss was 0.63 eV, or 56% of the measured shifts' mean size (59% in HSE06 and 52% in PBEsol). Of the 34 that were measured at 0.3 eV or more, it gave 33 the right sign and 1 almost no shift, but it gave the smaller shift of Si–H in silicon the wrong sign. All are lines of O, C, Si, Ge or As, so no metal's line was checked, and none was measured at a lone defect in a bulk crystal. They are of the same bond at a surface, at an interface or in a film, where its strain, screening and charge differ. Our shift was too large in 13 of the 14 where our defect was charged (mostly O–H), and too small in 15 of the 22 where it was neutral. On 6 shifts between two forms of a guest, mostly in heavily doped or implanted samples, r²SCAN's mean miss was 2.55 eV (89%), with every sign right. Most of that miss is from two shifts in SiO₂ between forms of opposite charge, which it made about 2.5 times too large.", "known_error": "In our tests in r²SCAN, a cell about twice as large moved 35 shifts at 16 charged defects by a mean 0.02 eV (1.5% of their mean size) and at most 0.08, and 12 shifts at 6 neutral ones by a mean 0.04 eV (6%) and at most 0.15, at a deep defect in silicon. A cutoff of 600 eV with harder PAW files for the light elements moved 20 shifts by a mean 0.01 eV (0.7%). Like atoms' core levels in the perfect cells differ by up to 0.04 eV, and mostly by under 0.01, so a shift of under 0.1 eV means little. Searching 61 defects again, with three times the random moves, found a lower state at 7 of their 183 stable charges (4%).", "notes": ["A list of an atom's neighbours stops at twelve or fourteen, and may skip mere contacts, so more atoms can lie within its range of lengths."], "lines": [{"line": "Ge 2p", "atom": "Ge1", "which": "the defect's own Ge", "neighbours_in_r²SCAN": "4 O at 1.72 to 1.76 Å", "Bader_charge_in_r²SCAN_e": 2.56, "against": "the line of Ge_Si(0) in the same crystal", "shift_eV": {"r²SCAN": 1.06, "HSE06": 1.07, "PBEsol": 1.03}, "agreement_between_methods": "The three methods agree on the sign. They span 0.04 eV, or 4% of their mean size.", "parts_in_r²SCAN_eV": {"initial_state": 1.11, "screening": -0.05}, "alignment_and_images_included_in_r²SCAN_eV": 0.79, "reference_sites_in_r²SCAN": [{"neighbours": "4 O at 1.73 to 1.74 Å", "Bader_charge_e": 2.58}]}, {"line": "K 2p", "atom": "K2", "which": "the defect's own K", "neighbours_in_r²SCAN": "9 O at 2.42 to 3.22 Å, 3 Si at 2.92 to 3.08 Å and 1 Ge at 3.07 Å", "Bader_charge_in_r²SCAN_e": 0.84, "against": "the line of K_i(+1) in the same crystal", "shift_eV": {"r²SCAN": -0.04, "HSE06": -0.03, "PBEsol": -0.05}, "agreement_between_methods": "The three methods agree that it's within 0.1 eV of zero. They span 0.02 eV.", "parts_in_r²SCAN_eV": {"initial_state": -0.01, "screening": -0.03}, "alignment_and_images_included_in_r²SCAN_eV": -0.04, "reference_sites_in_r²SCAN": [{"neighbours": "8 O at 2.41 to 3.06 Å and 4 Si at 2.96 to 3.08 Å", "Bader_charge_e": 0.84}]}, {"line": "O 1s", "atom": "O5", "which": "the O whose bonds the defect changes most, or one of several such, which is on or near a site of its own, 1.8 Å from the nearest part of the defect", "neighbours_in_r²SCAN": "1 Si at 1.63 Å, 1 Ge at 1.75 Å and 1 K at 2.86 Å", "Bader_charge_in_r²SCAN_e": -1.46, "against": "the line of O in the perfect crystal", "shift_eV": {"r²SCAN": 0.76, "HSE06": 0.79, "PBEsol": 0.77}, "agreement_between_methods": "The three methods agree on the sign. They span 0.03 eV, or 4% of their mean size.", "parts_in_r²SCAN_eV": {"initial_state": 1.2, "screening": -0.44}, "alignment_and_images_included_in_r²SCAN_eV": 0.77, "reference_sites_in_r²SCAN": [{"neighbours": "2 Si at 1.61 to 1.62 Å", "Bader_charge_e": -1.63}]}], "structure_in_r²SCAN": {"shape": "One Ge lies on a 4-fold site of Si, with 4 O at 1.72 to 1.76 Å. One K lies between the sites, with 8 O at 2.42 to 3.07 Å, 3 Si at 2.92 to 3.08 Å and 1 Ge at 3.07 Å. Those two atoms are 3.07 Å apart.", "largest_force_eV_per_Å": 0.03, "triplet_above_the_closed_shell_at_this_structure_and_k_point_eV": 6.43, "nearest_and_most_shifted_atoms": {"columns": "atom, x, y and z (Å from the defect's middle), Bader charge (e), and initial-state shift (eV; Ge 2p, K 2p, O 1s and Si 2p) from its own site in the perfect crystal, or for one of the defect's own atoms from its reference", "rows": ["Ge1 -0.549 -0.730 1.233 +2.56 +1.11", "K2 0.549 0.730 -1.232 +0.84 -0.01", "O3 -1.459 -1.442 2.506 -1.43 +1.21", "O4 1.070 -0.347 1.754 -1.45 +1.16", "O5 -0.343 -1.765 -0.164 -1.46 +1.20", "O6 -1.251 0.738 0.557 -1.47 +1.32", "O7 2.835 -0.030 -1.487 -1.64 +1.14", "O8 -1.380 2.153 -1.683 -1.64 +1.12", "O9 2.386 2.201 -0.094 -1.64 +1.09", "O10 1.183 -0.464 -3.508 -1.63 +1.18", "O11 0.852 2.847 -2.916 -1.63 +1.01", "Si12 2.343 -1.154 -2.568 +3.26 +1.11", "Si13 -2.276 1.368 -0.561 +3.25 +1.09", "Si14 -2.929 -1.044 3.088 +3.26 +0.65", "O15 -1.304 -1.001 -2.957 -1.63 +0.99", "Si16 3.538 1.174 -0.643 +3.25 +0.90"]}, "references": {"Ge_Si(0)": "One Ge lies on a 4-fold site of Si, with 4 O at 1.73 to 1.74 Å.", "K_i(+1)": "One K lies between the sites, with 8 O at 2.41 to 3.06 Å and 4 Si at 2.96 to 3.08 Å."}, "primitive_cell_Å": ["4.9192 0.0000 0.0000", "-2.4596 4.2602 0.0000", "0.0000 0.0000 5.4160"], "supercell_matrix": [[-2, 1, 0], [-2, -3, 0], [2, 1, 2]], "nearest_image_Å": 13}, "run_times": ["r²SCAN relaxation in VASP, with core levels and a triplet's single point, 3 runs (144 to 145 atoms): 761 to 1,355 s each on 16 vCPUs (AMD EPYC).", "r²SCAN relaxation of the perfect cell in VASP, with core levels (144 atoms): 308 s on 16 vCPUs (AMD EPYC).", "r²SCAN single point in VASP, and its Bader charges in critic2, 4 runs (144 to 145 atoms): 343 to 448 s each on 16 vCPUs (AMD EPYC).", "r²SCAN single points without a core hole and with each, in VASP, from a semilocal warm-up, 4 runs (144 to 145 atoms): 255 to 688 s each on 16 vCPUs (AMD EPYC).", "HSE06 single point without a core hole, in VASP, from a semilocal warm-up, 4 runs (144 to 145 atoms): 564 to 746 s each on 16 vCPUs (AMD EPYC, Intel Xeon).", "HSE06 single point with a core hole, in VASP, from a semilocal warm-up, 6 runs (144 to 145 atoms): 533 to 1,107 s each on 16 vCPUs (AMD EPYC, Intel Xeon).", "PBEsol single points without a core hole and with each, in VASP, from a semilocal warm-up, 4 runs (144 to 145 atoms): 124 to 366 s each on 16 vCPUs (AMD EPYC).", "PBEsol single point without a core hole, in VASP, from a semilocal warm-up (144 atoms): 79 s on 16 vCPUs (Intel Xeon)."]}